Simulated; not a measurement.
{"formula": "NaMnNpBr6", "space_group": "P-31c", "property": "Mössbauer parameters", "of": {"nucleus": "237Np"}, "method": {"name": "r²SCAN", "program": "dft", "known_error": "In our tests its isomer shifts missed 6 measured ones by 6 mm/s on average, of a range of 92."}, "notes": ["The parameters are for atoms at rest. They are calculated with harder PAW data than usual. Velocities are for the γ ray of 59.54 keV. They are calculated without the U, on the structure and in the magnetic order that r²SCAN+U gave. The coupling is eQVzz, for the ground level's tabulated quadrupole moment Q of +3886 mb (Stone, IAEA, INDC(NDS)-0833, 2021).", "The isomer shift is against NpAl₂, from the density at the nucleus by a straight line that is fitted to the measured shifts of 6 sites. So few sites, of which only one is in a metal, make the known error itself unsure. The one of Np(VI) was missed by 16 mm/s when it was left out of the fit. We haven't compared this nucleus's calculated couplings with measured ones.", "Spin–orbit coupling is left out, which can move the gradients at and beside Np. In our tests it moved some heavy elements' by next to nothing, and Bi's in Bi₂Se₃ by over half.", "The gradients are those of the magnetic state, whose order, uneven filling of the orbitals or slight distortion can give a site a gradient or an asymmetry that the structure's symmetry forbids.", "The remaining notes are on the crystal's structure and ground state.", "The ground state's moments on neptunium are the spins alone, without the orbital moments that spin–orbit coupling brings. The real moments on neptunium, and their order, may be quite different, or they may vanish.", "In our tests on five chlorides and bromides, the gap in r²SCAN with a U was up to 1.5 eV too narrow.", "With spin–orbit coupling a gap in r²SCAN+U is usually too narrow, so it needn't be nearer the real one than the gap without.", "r²SCAN+U can choose the wrong magnetic order, or give one to a crystal that really has none."], "caution": "The crystal's structure or ground state is in some doubt; see the notes after the results.", "values": {"sites": {"Np": {"isomer_shift_mm_per_s": 28, "quadrupole_coupling_mm_per_s": null}}}, "structure": {"cell": {"a": 7.181, "c": 12.973}, "sites": [["Na", "2b", 0, 0, 0], ["Mn", "2c", "1/3", "2/3", 0.25], ["Np", "2d", "2/3", "1/3", 0.25], ["Br", "12i", 0.0221, 0.3606, 0.1296]], "relaxed_in": "r²SCAN+U (U = 1.7 eV on Mn and 1 eV on Np)", "starting_structure": "a calculated one from the Alexandria database"}, "ground_state": {"method": "r²SCAN+U", "program": "dft", "energy_above_hull_meV_per_atom": 35, "magnetic_order": "antiferromagnetic", "kind_of_order_is_decided_in_this_method": false}, "notes_on_the_results": {"notes": ["At Np the calculation gives a quadrupole coupling eQVzz of +25.48 mm/s, from Vzz = +13.0 along c and η = 0, with Vzz in 10²¹ V/m².", "No quadrupole coupling is given as a value, since the f shell may be partly filled, and this calculation can't be relied on for which of its orbitals are filled.", "No hyperfine field is given, since at Np it usually comes mostly from the 5f electrons' orbital moment, which needs spin–orbit coupling.", "The remaining notes are on the crystal's structure and ground state.", "The magnetic order is undecided, since the lowest states are too close to rank with confidence.", "The electrons with a U may settle in several states, and this is the lowest that a search found in this cell."]}, "run_times": {"this_property": ["r²SCAN single point (18 atoms, 32 k-points, spin-polarised): 1.8 min on 4 vCPUs (Intel Xeon).", "r²SCAN single point (18 atoms, 75 k-points, spin-polarised): 20 s on 16 vCPUs (AMD EPYC).", "r²SCAN single point with electric field gradients (18 atoms, 75 k-points, spin-polarised, 800 eV cutoff): 91 s on 16 vCPUs (AMD EPYC).", "Together these used 37 vCPU-minutes."]}}